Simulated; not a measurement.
{"formula": "Ti5MnRu4", "space_group": "P4/mmm", "property": "electric field gradients and quadrupole couplings", "method": {"name": "r²SCAN", "program": "dft", "known_error": "In our tests on 74 crystals, none a known magnet or with a U, 83 quadrupole couplings lay typically 10% from the measured ones, but small ones can be far off, and in four salts with nearly degenerate d orbitals Fe's Mössbauer splittings were mostly 1.6 to 3 times too large."}, "notes": ["The gradients are for atoms at rest. Vzz is the tensor's principal value of largest size. A coupling is the size of eQVzz/h, for the isotope's tabulated quadrupole moment Q (Stone, IAEA, INDC(NDS)-0833, 2021). A site's number counts its element's sites in the structure's order.", "The gradients are those of the magnetic state, whose order, uneven filling of the orbitals or slight distortion can give a site a gradient or an asymmetry that the structure's symmetry forbids. Where it makes a site's atoms differ, the largest is given. An NQR line leaves out the hyperfine field of that order, which would split it.", "The remaining notes are on the crystal's structure and ground state.", "r²SCAN can give a metal moments that are too large, or that the real one lacks, and can choose the wrong order."], "caution": "Some of these results are doubtful; see the notes after them.", "structure": {"cell": {"a": 3.053, "c": 15.287}, "sites": [["Ti", "1a", 0, 0, 0], ["Ti", "2g", 0, 0, 0.2018], ["Ti", "2g", 0, 0, 0.4027], ["Mn", "1d", 0.5, 0.5, 0.5], ["Ru", "2h", 0.5, 0.5, 0.1004], ["Ru", "2h", 0.5, 0.5, 0.3012]], "relaxed_in": "r²SCAN", "starting_structure": "a calculated one from the Open Quantum Materials Database"}, "values": {"sites": {"Ti1": {"Vzz_1e21_V_per_m2": 0.1, "asymmetry": 0.0, "isotope": "49Ti", "quadrupole_coupling_size_MHz": 0.59, "highest_NQR_line_MHz": 0.126}, "Ti2": {"Vzz_1e21_V_per_m2": -0.01}, "Ti3": {"Vzz_1e21_V_per_m2": -0.13, "asymmetry": 0.0, "isotope": "49Ti", "quadrupole_coupling_size_MHz": 0.77, "highest_NQR_line_MHz": 0.165}, "Mn": {"Vzz_1e21_V_per_m2": 0.58, "asymmetry": 0.0, "Vzz_axis": "along c", "isotope": "55Mn", "quadrupole_coupling_size_MHz": 4.64, "highest_NQR_line_MHz": 1.39}, "Ru1": {"Vzz_1e21_V_per_m2": 0.5, "asymmetry": 0.0, "isotope": "101Ru", "quadrupole_coupling_size_MHz": 5.53, "highest_NQR_line_MHz": 1.66}, "Ru2": {"Vzz_1e21_V_per_m2": 0.22, "asymmetry": 0.0, "isotope": "101Ru", "quadrupole_coupling_size_MHz": 2.43, "highest_NQR_line_MHz": 0.729}}}, "ground_state": {"method": "r²SCAN", "program": "dft", "energy_above_hull_meV_per_atom": 5, "magnetic_order": "ferromagnetic", "kind_of_order_is_decided_in_this_method": false}, "notes_on_the_results": {"notes": ["By Löwdin's projections, Mn's d orbitals hold 5.95 electrons, and dxy + dx²−y² − (dxz + dyz)/2 − dz² is +0.02, with z along the axis of Vzz. These counts move charge from anions to cations, so they compare only between sites with like neighbours, and to about 0.03 electron. A positive imbalance makes Vzz more positive, but uneven p orbitals, which aren't counted, often outweigh it.", "At Ti1, Ti2, Ti3, Ru1 and Ru2, a coarser mesh of k-points may change the gradient by up to a quarter, or by 0.04 × 10²¹ V/m² where it is small.", "At Ti2 the asymmetry comes out as 0.00, and 49Ti's coupling and highest NQR line as 0.034 and 0.007 MHz. Only Vzz is given as a value, and it shows only that the gradient is near zero, since in a metal so small a one may be mostly the k-mesh's noise.", "The remaining notes are on the crystal's structure and ground state.", "The magnetic order is undecided, since the lowest states are too close to rank with confidence."]}, "run_times": {"this_property": ["r²SCAN single point with electric field gradients, 2 runs (10 atoms, spin-polarised): 55 s (1,350 k-points) and 97 s (2,888 k-points) on 16 vCPUs (AMD EPYC).", "r²SCAN single point (10 atoms, 676 k-points, spin-polarised): 35 s on 16 vCPUs (AMD EPYC).", "Together these used 50 vCPU-minutes."]}}